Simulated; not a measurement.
{"formula": "MoO2", "space_group": "P4_2/mnm", "property": "magnetic ground state among collinear orders", "method": {"name": "r²SCAN+U (U = 2.7 eV on Mo)", "program": "dft", "known_error": "On oxides and halides with a U in our tests, it told rightly whether a magnet has a net moment or is an antiferromagnet in 158 of 184, missed measured ordered moments by 0.3 μB on average, and gave an order to 10 of 11 that really have none."}, "notes": ["The moments are spins alone, and a site's is that within a sphere whose radius is about 0.4 of its atom's shortest bond. That holds only a third to three quarters of a 4d or 5d ion's spin.", "The polarisation is averaged over about 0.1 eV."], "caution": "Some of these results are doubtful; see the notes after them.", "values": {"magnetic_order": "ferromagnetic", "kind_of_order_is_decided_in_this_method": true, "net_moment_μB_per_formula_unit": 2.0, "magnetisation_T": 0.67, "site_moments_μB": {"Mo": 1.24, "O": -0.06}, "spin_polarisation_at_fermi_level_percent": 100, "whole_band_gap_of_the_insulating_spin_eV": 4.08, "list_of_orders": [{"order": "parallel spins", "energy_meV_per_magnetic_atom": 0}, {"order": "spins opposed in none of the Mo–Mo pairs at 3.20 Å, 1/4 at 3.66 Å and half at 4.65 Å", "energy_meV_per_magnetic_atom": 52}, {"order": "spins opposed in half of the Mo–Mo pairs at 3.20 Å, 1/4 at 3.66 Å and none at 4.65 Å", "energy_meV_per_magnetic_atom": 66}, {"order": "spins opposed in none of the Mo–Mo pairs at 3.20 Å, half at 3.66 Å and half at 4.65 Å", "energy_meV_per_magnetic_atom": 84}, {"order": "spins opposed in all of the Mo–Mo pairs at 3.20 Å, half at 3.66 Å and half at 4.65 Å", "energy_meV_per_magnetic_atom": 120}]}, "structure": {"cell": {"a": 4.654, "c": 3.202}, "sites": [["Mo", "2a", 0, 0, 0], ["O", "4f", 0.3034, 0.3034, 0]], "relaxed_in": "r²SCAN+U (U = 2.7 eV on Mo)", "starting_structure": "a calculated one from the Materials Project"}, "ground_state": {"method": "r²SCAN+U", "program": "dft", "energy_above_hull_meV_per_atom": 0}, "notes_on_the_results": {"notes": ["By their coarse meshes of k-points, the list's energies can be several meV off.", "One compound that might be among its lowest competing phases, Mo₄O₁₁ (from the Materials Project, space group Pna2_1, with 60 atoms in its primitive cell), went uncalculated, so the energy above the hull may be too low.", "Learned potentials relaxed some other structures of this formula and put them higher, and DFT didn't calculate them, so one may still be lower.", "This is the lowest state found from 11 collinear starts. The list's distances and energies, per Mo, are from rougher runs with fewer k-points, on the structure relaxed from parallel spins. With the two compared states relaxed and with the full k-points, the best other state of short period lies 95 meV per Mo higher. An order that turns over less often, as with two layers up and two down, lies closer to parallel spins, at +50 meV per Mo with the full k-points, but isn't counted as the best other state. The list leaves out further states, from +112 up.", "The electrons with a U may settle in several states, and this is the lowest that a search found in this cell.", "It is a half-metal, with its gap in the minority spin.", "The crystal comes out as a metal with its U, which suits insulators: a U favours moments, and an order of charges or orbitals that would open a gap can be missed.", "A U works against bonds between atoms of Mo or W, and favours moments in their place: in our tests with r²SCAN, it removed the pairs of MoO₂'s measured structure, and took the real La₂Mo₂O₇ from 9 to 67 meV per atom above the hull. Here such atoms have moments and lie near enough to bond, so those moments, the structure and any gap may be false, and the crystal may seem more stable than it is."]}}